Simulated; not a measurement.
{"formula": "Be2SeS", "space_group": "I-42d", "property": "surface energy and band edges", "of": {"face": "(1 1 0)", "termination": "Be2SeS, with Be2SeS at 1.77 Å beneath it as cut"}, "method": {"name": "r²SCAN on a slab, with HSE06 for the band edges that are marked so", "program": "dft", "known_error": "In our tests on ten faces, ionisation energies were on average 0.4 eV off in HSE06 and 0.8 in r²SCAN, and up to 1.1 and 1.7 too low (MgO), and seven faces' affinities 0.3 and 0.4 eV off on average, and up to 0.9 and 1.2; the surface energy is untested."}, "notes": ["The band edges are the crystal's own, and leave out the face's states in the gap.", "The cut breaks 5.6 Be–S (2.12 Å) and 5.6 Be–Se (2.22 Å) bonds per nm², for the two new faces together.", "The slab is bare and stoichiometric. A learned potential (PET-OMat) chose its cut and starting positions, from which r²SCAN relaxed it, with its middle held. A reconstruction may have been missed.", "The remaining notes are on the crystal's structure and ground state.", "The gap in r²SCAN is typically 20 to 30% too narrow, by our tests."], "structure": {"cell": {"a": 5.015, "c": 10.022}, "sites": [["Be", "8d", 0.268, 0.25, 0.125], ["Se", "4a", 0, 0, 0], ["S", "4b", 0, 0, 0.5]], "relaxed_in": "r²SCAN", "starting_structure": "a calculated one from the Alexandria database", "slab": {"atoms": 40, "thickness_A": 17.7, "surface_cell": {"a": 6.14, "b": 6.14, "gamma": 109.4}}}, "values": {"surface_energy_J_per_m2": 0.62, "ionisation_energy_eV": 6.4, "electron_affinity_eV": 3.13, "ionisation_energy_hse06_eV": 6.72, "electron_affinity_hse06_eV": 3.03, "gap_at_face_eV": 3.03, "empty_surface_states_below_conduction_bottom_eV": 0.24, "tensile_surface_stress_averaged_over_directions_N_per_m": 0.5, "outer_atoms_move_out_from_slab_middle_A": {"Be": -0.4, "Se": 0.16, "S": 0.05}}, "ground_state": {"method": "r²SCAN", "program": "dft", "energy_above_hull_meV_per_atom": 10, "magnetic_order": "none"}, "run_times": {"this_property": ["The learned potential PET-OMat, first guess at the structure, which DFT may not use (8 atoms): 7 s on 4 vCPUs (AMD EPYC).", "The learned potential PET-OMat, screening and relaxations of candidate slabs, 4 runs (at most 128 atoms): from 29 s (1 face) to 4.7 min (13 faces) on 16 vCPUs (AMD EPYC), summing to 7.2 min.", "r²SCAN relaxation in a fixed cell, 8 runs (cell with vacuum): from 13 s (24 atoms, 9 k-points, 4 steps) to 61 s (72 atoms, 8 k-points, 4 steps) on 16 vCPUs (AMD EPYC), summing to 4.8 min.", "r²SCAN single point, 7 runs: from 9 s (8 atoms, 112 k-points) to 32 s (48 atoms, 3 k-points, cell with vacuum) on 4 vCPUs (AMD EPYC), summing to 2.2 min.", "r²SCAN single point, 16 runs: from 16 s (64 atoms, 4 k-points, cell with vacuum) to 4.0 min (96 atoms, 36 k-points, cell with vacuum) on 16 vCPUs (AMD EPYC), summing to 16 min.", "r²SCAN single point with band energies, 4 runs (cell with vacuum): from 47 s (40 atoms, 16 k-points, bands at 20 k-points) to 2.2 min (96 atoms, 6 k-points, bands at 14 k-points) on 16 vCPUs (AMD EPYC), summing to 5.9 min.", "r²SCAN single point with band energies (8 atoms, 75 k-points, bands at 1 k-point): 7 s on 4 vCPUs (AMD EPYC).", "HSE06 single point with band energies (8 atoms, 75 k-points, bands at 1 k-point): 14 s on 16 vCPUs (AMD EPYC).", "HSE06 single point, 4 runs (cell with vacuum): from 60 s (24 atoms, 4 k-points) to 11 min (64 atoms, 4 k-points) on 16 vCPUs (AMD EPYC), summing to 30 min.", "Together these used 17 vCPU-hours.", "These runs were for 5 cuts of its faces together."]}}